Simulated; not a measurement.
{"formula": "CaMoF5", "space_group": "C2/c", "property": "band gap and magnetic moments under pressure", "method": {"name": "r²SCAN+U (U = 2.7 eV on Mo), from cells of slightly less and more volume with the shape and atoms relaxed, at 0 K", "program": "dft", "known_error": "In our tests of r²SCAN on nine mostly stiff crystals without moments, the gap's dE/d ln V was on average 1.0 eV from the measured one and its dE/dP 7 meV per GPa, though a soft crystal's error per GPa can be many times that, and those tests say nothing of a magnet's slopes."}, "notes": ["The remaining notes are on the crystal's structure and ground state.", "The gap in r²SCAN+U may be too narrow, but a U on Mo or W can also open a gap in a crystal that is really a metal.", "r²SCAN+U can choose the wrong magnetic order, or give one to a crystal that really has none."], "caution": "The crystal's structure or ground state is in some doubt; see the notes after the results.", "values": {"gap_slope_with_pressure_meV_per_GPa": 30.1, "gap_slope_with_log_volume_eV": -2.22, "least_direct_gap_slope_with_log_volume_eV": -2.4, "log_moment_slope_with_log_volume": 0.02, "hydrostatic_bulk_modulus_GPa": 73.8}, "structure": {"cell": {"a": 9.272, "b": 6.746, "c": 7.821, "beta": 114.61}, "sites": [["Ca", "4e", 0, 0.4625, 0.25], ["Mo", "4a", 0, 0, 0], ["F", "4e", 0, 0.1056, 0.25], ["F", "8f", 0.0108, 0.3035, 0.9684], ["F", "8f", 0.2399, 0.0263, 0.6253]], "relaxed_in": "r²SCAN+U (U = 2.7 eV on Mo)", "starting_structure": "a calculated one from the Alexandria database"}, "ground_state": {"method": "r²SCAN+U", "program": "dft", "energy_above_hull_meV_per_atom": 32, "band_gap_eV": 3.75, "magnetic_order": "ferromagnetic", "kind_of_order_is_decided_in_this_method": false}, "notes_on_the_results": {"notes": ["With 2% less and more volume (steps of 0.02 in ln V), and the shape and atoms relaxed, in the same magnetic order, the pressure changes by +1.50 and −1.45 GPa, which is a bulk modulus of 73.8 GPa. Each 1% of volume changes a by 0.37%, b by 0.34% and c by 0.37%, and the angles too.", "The r²SCAN+U gap changes by +47 meV when squeezed and by −42 meV when stretched, so dE/d ln V is −2.22 eV and dE/dP is 30.1 meV per GPa.", "The least direct gap changes by +50 meV when squeezed and by −46 meV when stretched, so its dE/d ln V is −2.40 eV and its dE/dP is 32.5 meV per GPa.", "The integral of the spin density's size, which is 0.44 μB per atom, changes by −0.05% when squeezed and by +0.05% when stretched, so d ln m/d ln V is 0.02. The net moment doesn't change.", "The remaining notes are on the crystal's structure and ground state.", "The magnetic order is undecided, since the lowest states are too close to rank with confidence.", "The gap depends on the order: in r²SCAN+U and on the same k-points, another state, with opposed spins and no net moment, has a gap that is 0.44 eV wider."]}, "run_times": {"this_property": ["r²SCAN+U relaxation in a fixed cell, 9 runs (14 atoms, 192 k-points, spin-polarised): from 15 s (1 step) to 44 s (4 steps) on 16 vCPUs (AMD EPYC), summing to 4.3 min.", "r²SCAN+U single point with band energies, 3 runs (14 atoms, 192 k-points, spin-polarised): from 17 s to 19 s (both of those: bands at 56 k-points) on 16 vCPUs (AMD EPYC), summing to 54 s.", "Together these used 83 vCPU-minutes."]}}